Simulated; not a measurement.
{"formula": "BeGaI3", "space_group": "Ama2", "property": "relaxed structure and formation energy", "method": {"name": "r²SCAN+rVV10", "program": "our DFT code", "known_error": "On layered crystals in our tests, it missed measured formation enthalpies by 0.08 eV per atom and volumes by 1.9% on average. Its competing phases and elements may have used any of our builds. Put on one zero, their energies agreed within 0.13 meV per atom in nine of ten, but about one magnetic run in fifty ended in another state."}, "notes": ["The values with spin–orbit coupling rest on a further run, with no atom moved. All the others leave it out. In our tests on six compounds, our DFT code and VASP differed by 0.01 eV per atom on average in the coupling's effect on the formation energy.", "The hull is built from a list of measured and predicted phases of these elements, in the same method. Most of those were relaxed by a learned potential and then loosely by DFT, which in a few left the potential's cell as it was.", "A label such as I1 counts that element's sites, in the structure's order.", "The formation energy is relative to hcp Be, α-Ga and solid I₂.", "Our list of phases has no other structure of this formula, so none was compared.", "The gap of a halide in r²SCAN+rVV10 is typically 25 to 35% too narrow, by our tests.", "With spin–orbit coupling a gap in r²SCAN+rVV10 is usually too narrow, so it needn't be nearer the real one than the gap without."], "caution": "Some of these results are doubtful; see the notes after them.", "values": {"formation_energy_eV_per_atom": -0.451, "energy_above_hull_meV_per_atom": 88, "cohesive_energy_eV_per_atom": 2.71, "band_gap_eV": 3.09, "gap_is_direct": false, "least_direct_gap_eV": 3.16, "density_g_per_cm3": 4.4, "volume_Å3_per_atom": 34.64, "magnetic_order": "none", "formation_energy_with_spin_orbit_eV_per_atom": -0.435, "band_gap_with_spin_orbit_eV": 2.88, "least_direct_gap_with_spin_orbit_eV": 2.97, "dimensions_of_bonding": 2, "is_polar": true, "nearest_neighbours_Å": {"Be–I": 2.35, "Ga–I": 3.14}, "neighbours": {"Be": "4 I (1 at 2.35, 1 at 2.36 and 2 at 2.53 Å) [BeI₄ tetrahedron, angles 107 to 120°]", "Ga": "6 I at 3.14 to 3.56 Å", "I1": "1 Be at 2.35 Å and 2 Ga at 3.21 Å", "I2": "1 Be at 2.36 Å and 3 Ga (2 at 3.37 and 1 at 3.56 Å)", "I3": "2 Be at 2.53 Å (108° apart) and 1 Ga at 3.14 Å"}, "shortest_distances_of_other_pairs_Å": {"Be–Ga": 3.93}, "lowest_mixture_of_other_formulas": [{"formula": "BeI2", "space_group": "I4_1/acd", "share_of_atoms": 0.6, "formation_energy_eV_per_atom": -0.65, "structure_is_from": "the Materials Project"}, {"formula": "GaI2", "space_group": "C2/m", "share_of_atoms": 0.3, "formation_energy_eV_per_atom": -0.499, "structure_is_by_analogy": true}, {"formula": "Ga", "share_of_atoms": 0.1}], "energy_above_that_mixture_meV_per_atom": 88}, "structure": {"cell": {"a": 4.085, "b": 25.395, "c": 6.678}, "sites": [["Be", "4b", 0.25, 0.1097, 0], ["Ga", "4b", 0.25, 0.3361, 0.0406], ["I", "4b", 0.25, 0.0827, 0.3369], ["I", "4b", 0.25, 0.1999, 0.9173], ["I", "4b", 0.25, 0.4313, 0.3393]], "relaxed_in": "r²SCAN+rVV10", "before_relaxation": {"source": "a calculated one from the Alexandria database", "space_group": "Ama2", "cell": {"a": 4.127, "b": 27.425, "c": 7}, "sites": [["Be", "4b", 0.25, 0.12, 0], ["Ga", "4b", 0.25, 0.3283, 0.0565], ["I", "4b", 0.25, 0.1005, 0.329], ["I", "4b", 0.25, 0.2035, 0.9059], ["I", "4b", 0.25, 0.4195, 0.3512]]}}, "notes_on_the_results": {"notes": ["DFT reaches this structure both by itself and after a learned potential has taken the relaxation's first steps. No distortion of lower symmetry was looked for, except any that an order of spins or orbitals brings, so the crystal may be unstable against one.", "The crystal's relaxation moved far from the starting structure.", "Through its 4 I, Be shares edges with 2 Ga, and corners with 2 Be (Be–I–Be 108°) and 3 Ga. Through its 6 I, Ga shares edges with 2 Be and 2 Ga, and corners with 3 Be and 4 Ga (Ga–I–Ga 116°).", "The strongest bonds, judged by their lengths, form layers, and the shortest contact between those is I–I at 4.04 Å.", "The GaI₂ in the mixture lies 15 meV per atom below a measured form, which is in space group R3c (COD 1537330).", "No moments survive from a start with parallel spins.", "The band gap is indirect, from a point near k = (0.1, 1, 0.03) to a point near k = (0, 0.17, 0.48). The least direct gap lies at the zone-boundary point k = (0, 1, 0). Here k is in the reciprocal axes of the conventional cell."]}, "run_times": {"relaxation_and_ground_state": ["The learned potential PET-MAD, first guess at the structure, which DFT may not use (10 atoms): 21 s on 4 vCPUs (Intel Xeon).", "Our DFT code, r²SCAN+rVV10 single point, 3 runs (10 atoms): from 19 s (18 k-points) to 63 s (36 k-points, spin-polarised) on 4 vCPUs (Intel Xeon), summing to 2.4 min.", "Our DFT code, r²SCAN+rVV10 relaxation, 3 runs (10 atoms): from 12 s (18 k-points, 2 steps) to 51 s (36 k-points, 9 steps) on 4 vCPUs (Intel Xeon), summing to 89 s.", "Our DFT code, r²SCAN+rVV10 relaxation (10 atoms, 112 k-points, 2 steps): 13 s on 16 vCPUs (Intel Xeon).", "Our DFT code, r²SCAN+rVV10 single point with band energies, 2 runs (10 atoms, 36 k-points): 12 s (bands at 41 k-points) and 13 s (bands at 43 k-points) on 16 vCPUs (Intel Xeon).", "Our DFT code, r²SCAN+rVV10 single point with band energies (10 atoms, 36 k-points, bands at 26 k-points): 57 s on 4 vCPUs (Intel Xeon).", "Our DFT code, r²SCAN+rVV10+SOC single point with band energies, 2 runs (10 atoms, 18 k-points): 17 s (bands at 12 k-points) and 26 s (with a search for the band edges over many further k-points) on 16 vCPUs (Intel Xeon).", "Together these used 42 vCPU-minutes."]}}